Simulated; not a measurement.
{"formula": "Na2W2O7", "space_group": "Cmce", "property": "relaxed structure and ground state", "method": {"name": "r²SCAN", "program": "dft", "spin_orbit_shift_from": {"band gap": "r²SCAN+SOC", "formation energy": "r²SCAN+SOC"}, "in_general": "The crystal is relaxed with density functional theory in a plane-wave PAW code, using r²SCAN, a meta-GGA functional, with spin. DFT starts from a learned potential's guess (PET-MAD or PET-OMat) where that lies near the starting structure, and from the starting structure too where the guess goes far. A few collinear magnetic orders are tried wherever a moment survives, and the relaxation keeps the starting symmetry unless such an order lowers it. All this is at 0 K, for perfectly ordered crystals, without zero-point energy, spin–orbit coupling, a Hubbard U or long-range dispersion forces."}, "caution": "Some of these results are doubtful; see the notes after them.", "values": {"volume_Å3_per_atom": 14.35, "density_g_per_cm3": 5.53, "formation_energy_eV_per_atom": -2.338, "cohesive_energy_eV_per_atom": 5.79, "band_gap_eV": 4.35, "least_direct_gap_eV": 4.37, "formation_energy_with_spin_orbit_eV_per_atom": -2.328, "band_gap_with_spin_orbit_eV": 4.17, "magnetic_order": "none"}, "structure": {"cell": {"a": 7.214, "b": 11.878, "c": 14.734}, "sites": [["Na", "8d", 0.2515, 0, 0], ["Na", "8f", 0, 0.1704, 0.3447], ["W", "8e", 0.25, 0.4126, 0.25], ["W", "8f", 0, 0.2476, 0.5848], ["O", "8f", 0, 0.1229, 0.0283], ["O", "8f", 0, 0.1257, 0.7813], ["O", "8f", 0, 0.1396, 0.5021], ["O", "16g", 0.202, 0.0047, 0.3388], ["O", "16g", 0.2027, 0.2342, 0.6555]], "relaxed_in": "r²SCAN", "starting_structure": "a measured one from the Crystallography Open Database", "before_relaxation": {"space_group": "Cmce", "cell": {"a": 7.216, "b": 11.899, "c": 14.716}, "sites": [["Na", "8d", 0.2493, 0, 0], ["Na", "8f", 0, 0.1741, 0.3443], ["W", "8e", 0.25, 0.4139, 0.25], ["W", "8f", 0, 0.2469, 0.5854], ["O", "8f", 0, 0.1245, 0.0289], ["O", "8f", 0, 0.1256, 0.7816], ["O", "8f", 0, 0.141, 0.5019], ["O", "16g", 0.1991, 0.0073, 0.3361], ["O", "16g", 0.2042, 0.2323, 0.6554]]}}, "measured": ["Measured at an unlisted temperature: a = 7.216 Å, b = 11.899 Å and c = 14.716 Å (Okada et al., Acta Crystallographica B 31, 1200, 1975; COD 2106575). The relaxed volume is 0.1% smaller. In the measured cell, the relaxed fractional coordinates put every atom within 0.06 Å of its measured place."], "notes_on_the_results": {"notes": ["Relaxed Na₂W₂O₇: space group Cmce, 44 atoms in the primitive cell, 14.35 Å³ per atom, 5.53 g/cm³", "Neighbours: Na1 has 6 O (2 at 2.37, 2 at 2.40 and 2 at 2.44 Å) [NaO₆ octahedron, angles 80 to 107°]. Na2 has 6 O at 2.35 to 2.60 Å. W1 has 6 O (2 at 1.74, 2 at 1.92 and 2 at 2.26 Å) [WO₆ octahedron, uneven bonds, angles 79 to 102°]. W2 has 4 O (1 at 1.75, 1 at 1.77 and 2 at 1.80 Å) [WO₄ tetrahedron]. O1 and O4 have 1 W at 1.74 to 1.75 Å and 2 Na at 2.37 to 2.45 Å. O2 has 2 W at 1.92 Å (141° apart) and 1 Na at 2.60 Å. O3 has 1 W at 1.77 Å and 3 Na (1 at 2.35 and 2 at 2.44 Å). O5 has 2 W at 1.80 and 2.26 Å and 1 Na at 2.43 Å. The shortest Na–Na distance is 3.54 Å, W–W 3.58 Å and Na–W 3.65 Å.", "Formation energy: −2.338 eV per atom, from bcc Na (space group Im-3m), bcc W (space group Im-3m) and O₂ molecules.", "Magnetism: no moments survive from a start with parallel spins.", "Band gap (r²SCAN): 4.35 eV, indirect, from a point near k = (0.66, 0, 0) to a point near k = (0.49, 0.04, 0.33). At their nearest, the two edges' k-points lie 0.21 Å⁻¹ apart. The least direct gap is 4.37 eV, at a point near k = (0.5, 0, 0.11). Here k is in the reciprocal axes of the conventional cell.", "Band gap in r²SCAN, with spin–orbit coupling: 4.17 eV, against 4.35 eV without it. The edges weren't searched for, so the gap with it may be narrower. With it the gap is direct, or nearly so.", "In r²SCAN the coupling raises the formation energy by 0.010 eV per atom, to −2.328."], "on_the_method": {"caveats": ["The edges weren't searched for, so the gap with spin–orbit coupling may be narrower. With it the gap is direct, or nearly so."]}}, "run_times": {"this_calculation": ["The learned potential PET-MAD, first guess at the structure, which DFT may not use (44 atoms): 14 s on 4 vCPUs (AMD EPYC).", "r²SCAN single point, 2 runs (44 atoms): 9 s (16 k-points, spin-polarised) and 15 s (64 k-points) on 16 vCPUs (AMD EPYC).", "r²SCAN single point (44 atoms, 16 k-points): 56 s on 4 vCPUs (Intel Xeon).", "r²SCAN relaxation (44 atoms, 16 k-points, 6 steps): 12 s on 16 vCPUs (AMD EPYC).", "r²SCAN single point with band energies, 2 runs (44 atoms, 16 k-points): 20 s (bands at 48 k-points) and 27 s (bands at 56 k-points) on 16 vCPUs (AMD EPYC).", "r²SCAN+SOC single point with band energies (44 atoms, 16 k-points, bands at 10 k-points): 37 s on 16 vCPUs (AMD EPYC).", "Together these used 37 vCPU-minutes."]}}